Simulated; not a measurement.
{"formula": "Ba6Hf5S16", "space_group": "I4/mmm", "property": "a calculation that gave no result", "of": {"calculation": "the electrons' response", "settings": {"functional": "hse06"}}, "method": {"name": "the electrons' response in HSE06, for the crystal as relaxed in r²SCAN+rVV10", "program": "dft"}, "caution": "The crystal's structure or ground state is in some doubt; see the notes after the results.", "structure": {"cell": {"a": 4.968, "c": 55.343}, "sites": [["Ba", "4e", 0, 0, 0.2821], ["Ba", "4e", 0, 0, 0.3672], ["Ba", "4e", 0, 0, 0.4555], ["Hf", "2a", 0, 0, 0], ["Hf", "4e", 0, 0, 0.0903], ["Hf", "4e", 0, 0, 0.1813], ["S", "4c", 0, 0.5, 0], ["S", "4e", 0, 0, 0.045], ["S", "4e", 0, 0, 0.135], ["S", "4e", 0, 0, 0.2261], ["S", "8g", 0, 0.5, 0.0897], ["S", "8g", 0, 0.5, 0.1788]], "relaxed_in": "r²SCAN+rVV10", "starting_structure": "a calculated one from the Materials Project"}, "ground_state": {"method": "r²SCAN+rVV10", "program": "dft", "energy_above_hull_meV_per_atom": 17, "magnetic_order": "none"}, "notes_on_the_results": {"notes": ["It was stopped before it finished.", "The remaining notes are on the crystal's structure and ground state.", "At its size, the gap in r²SCAN+rVV10 is typically 20 to 40% too narrow, by our tests, and can be under half the real one."]}, "run_times": {"this_calculation": ["HSE06 single point (27 atoms, 25 k-points): 46 s on 16 vCPUs (AMD EPYC).", "HSE06 DFPT permittivity and Born charges with their ground state, unfinished (27 atoms, 25 k-points): 10 h on 32 vCPUs (AMD EPYC).", "Together these used 320 vCPU-hours."]}}